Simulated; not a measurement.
{"formula": "Mg4SnBi", "space_group": "C2/c", "property": "band gap", "method": {"name": "HSE06, without phonons or spin–orbit coupling, but for the values that name the coupling", "program": "dft", "known_error": "In our tests HSE06 closed several narrow gaps, of up to 0.3 eV, and an optical one of 0.75 eV. A zero can also be false where the real crystal has a lower symmetry."}, "structure": {"cell": {"a": 10.02, "b": 10.267, "c": 7.847, "beta": 129.62}, "sites": [["Mg", "8f", 0.1176, 0.1167, 0.4985], ["Mg", "8f", 0.1768, 0.3651, 0.7645], ["Sn", "4e", 0, 0.8706, 0.25], ["Bi", "4e", 0, 0.3782, 0.25]], "relaxed_in": "r²SCAN", "starting_structure": "a calculated one from the Alexandria database"}, "values": {"band_gap_eV": 0.0, "band_gap_with_spin_orbit_eV": 0.0}, "ground_state": {"method": "r²SCAN", "program": "dft", "energy_above_hull_meV_per_atom": 129, "band_gap_eV": 0.0, "band_gap_with_spin_orbit_eV": 0.0, "magnetic_order": "none"}, "notes_on_the_results": {"notes": ["When HSE06 is made self-consistent with spin–orbit coupling, there is still no gap."]}, "run_times": {"this_property": ["HSE06 single point with band energies (12 atoms, 60 k-points, bands at 7 k-points): 48 s on 16 vCPUs (Intel Xeon).", "r²SCAN+SOC single point with band energies (12 atoms, 5×5×5 k-mesh, with a search for the band edges over many further k-points): 29 s on 16 vCPUs (Intel Xeon).", "HSE06+SOC single point with band energies (12 atoms, 60 k-points, bands at 2 k-points): 4.8 min on 32 vCPUs (Intel Xeon).", "Together these used 2.9 vCPU-hours."]}}